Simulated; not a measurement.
{"formula": "Lu6IrO12", "space_group": "R-3", "property": "band gap and magnetic moments under pressure", "method": {"name": "r²SCAN, from cells of slightly less and more volume with the shape and atoms relaxed, at 0 K", "program": "dft", "known_error": "In our tests of r²SCAN on nine mostly stiff crystals without moments, the gap's dE/d ln V was on average 1.0 eV from the measured one and its dE/dP 7 meV per GPa, though a soft crystal's error per GPa can be many times that, and those tests say nothing of a magnet's slopes."}, "notes": ["The slopes leave out spin–orbit coupling, which can change them.", "The remaining notes are on the crystal's structure and ground state.", "With spin–orbit coupling a gap in r²SCAN is usually too narrow, so it needn't be nearer the real one than the gap without.", "The magnetic orders were compared without spin–orbit coupling, which is strong on Ir, and can change which is lowest.", "r²SCAN can choose the wrong magnetic order, or give one to a crystal that really has none."], "caution": "The crystal's structure or ground state is in some doubt; see the notes after the results.", "values": {"gap_slope_with_pressure_meV_per_GPa": -11.6, "gap_slope_with_log_volume_eV": 1.91, "least_direct_gap_slope_with_log_volume_eV": 1.88, "log_moment_slope_with_log_volume": 0.16, "hydrostatic_bulk_modulus_GPa": 165}, "structure": {"cell": {"a": 9.59, "c": 9.107}, "sites": [["Lu", "18f", 0.0408, 0.2541, 0.6431], ["Ir", "3a", 0, 0, 0], ["O", "18f", 0.0311, 0.2217, 0.399], ["O", "18f", 0.0381, 0.1879, 0.8871]], "relaxed_in": "r²SCAN", "starting_structure": "a guess, made by putting other elements into another crystal's structure, and relaxing or resizing it with learned potentials"}, "ground_state": {"method": "r²SCAN", "program": "dft", "energy_above_hull_meV_per_atom": 0, "band_gap_eV": 0.87, "band_gap_with_spin_orbit_eV": 0.69, "magnetic_order": "antiferromagnetic"}, "notes_on_the_results": {"notes": ["With 2% less and more volume (steps of 0.02 in ln V), and the shape and atoms relaxed, in the same magnetic order, the pressure changes by +3.44 and −3.15 GPa, which is a bulk modulus of 165 GPa. Each 1% of volume changes a by 0.33% and c by 0.35%.", "The r²SCAN gap changes by −41 meV when squeezed and by +35 meV when stretched, so dE/d ln V is 1.91 eV and dE/dP is −11.6 meV per GPa.", "The least direct gap changes by −40 meV when squeezed and by +35 meV when stretched, so its dE/d ln V is 1.88 eV and its dE/dP is −11.4 meV per GPa.", "The integral of the spin density's size, which is 0.16 μB per atom, changes by −0.33% when squeezed and by +0.30% when stretched, so d ln m/d ln V is 0.16.", "The remaining notes are on the crystal's structure and ground state.", "The ground state's band edges weren't searched for again with spin–orbit coupling, so its gap with that may be too wide.", "Without a U, the gap in r²SCAN of a compound with moments on an open d shell can be several times too narrow."]}, "run_times": {"this_property": ["r²SCAN relaxation in a fixed cell, 9 runs (38 atoms, 100 k-points, spin-polarised): from 2.0 min (3 steps) to 4.7 min (5 steps) on 16 vCPUs (AMD EPYC), summing to 32 min.", "r²SCAN single point with band energies, 3 runs (38 atoms, 100 k-points, bands at 62 k-points, spin-polarised): 70 s to 1.7 min each on 16 vCPUs (AMD EPYC), summing to 4.5 min.", "Together these used 9.6 vCPU-hours."]}}